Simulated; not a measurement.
{"formula": "Sn3GeSe4", "space_group": "Pmn2_1", "property": "orbital make-up of the electronic states", "method": {"name": "r²SCAN+rVV10, with Löwdin's projections of the states", "program": "our DFT code", "known_error": "In our tests on 61 crystals, our DFT code and VASP agreed within 0.05 eV on a centre and 1 point on a share nine times in ten, but another choice of orbitals often changes a share by 10 to 60% of itself, and typically moves a centre by 0.1 eV, or by 0.3 for an early metal's d and 0.7 for a metal's p."}, "notes": ["Our DFT code projects the states on free atoms' orbitals, made orthogonal by Löwdin's method, and our own script averages over energy, so counts and shares are approximate.", "A shell's centre is the mean energy of the middle 80% of its filled states, over all its element's atoms, and its marks are the means around their 10% and 90% points. Its count includes its share of the bonds, so a formally empty shell has one too.", "Energies are from the valence-band top, and states are counted down to −17 eV. A shell may have gaps between its marks, so its centre is a mean and needn't be a level. Weight in a distant band can pull a mark far out, and the centre too.", "The shares of the highest filled and the lowest empty state are means over any states that are degenerate with them. Those within 0.3 eV can differ, since a flatter band nearby can outweigh that state.", "The rest of the states lies in shells that aren't named, such as most elements' outer s, or in no orbital, as between the atoms.", "These states are calculated without spin–orbit coupling, which would split Se 4p and Sn 5p, and could mix or swap the make-up of the band edges.", "The remaining notes are on the crystal's structure and ground state.", "The ground state's two gaps alone don't show whether spin–orbit coupling has inverted the bands.", "With spin–orbit coupling a gap in r²SCAN+rVV10 is usually too narrow, unless the bands are inverted, so it needn't be nearer the real one than the gap without."], "caution": "The crystal's structure or ground state is in some doubt; see the notes after the results.", "values": {"filled_shells": {"Sn 5s": {"electrons_per_atom": 1.9, "centre_eV": -6.25, "lower_mark_eV": -9.3, "upper_mark_eV": -1.1}, "Sn 5p": {"electrons_per_atom": 1.8, "centre_eV": null, "lower_mark_eV": null, "upper_mark_eV": -1.4}, "Ge 4s": {"electrons_per_atom": 1.9, "centre_eV": -7.5, "lower_mark_eV": -10.9, "upper_mark_eV": -1.7}, "Ge 4p": {"electrons_per_atom": 2.0, "centre_eV": null, "lower_mark_eV": null, "upper_mark_eV": -1.6}, "Se 4p": {"electrons_per_atom": 4.4, "centre_eV": -3.58, "lower_mark_eV": -7.1, "upper_mark_eV": -1.3}}, "shares_within_0.3_eV_of_the_valence_band_top_percent": {"Se 4p": 39, "Sn 5p": 24, "Sn 5s": 24, "Ge 4p": 5, "the rest": 8}, "shares_within_0.3_eV_of_the_conduction_band_bottom_percent": {"Sn 5p": 54, "Ge 4p": 15, "Se 4p": 10, "Sn 5s": 3, "Ge 4s": 1, "the rest": 17}, "shares_of_the_highest_filled_state_percent": {"Se 4p": 32, "Sn 5p": 31, "Sn 5s": 22, "Ge 4p": 5, "the rest": 11}, "shares_of_the_lowest_empty_state_percent": {"Sn 5p": 58, "Se 4p": 12, "Ge 4p": 8, "Sn 5s": 5, "the rest": 17}}, "structure": {"cell": {"a": 11.83, "b": 5.971, "c": 5.974}, "sites": [["Sn", "2a", 0, 0.2412, 0], ["Sn", "4b", 0.2498, 0.7526, 0.0022], ["Ge", "2a", 0, 0.7867, 0.4833], ["Se", "2a", 0, 0.2181, 0.5234], ["Se", "2a", 0, 0.7676, 0.0514], ["Se", "4b", 0.2446, 0.7547, 0.5251]], "relaxed_in": "r²SCAN+rVV10", "starting_structure": "a calculated one from the Alexandria database"}, "ground_state": {"method": "r²SCAN+rVV10", "program": "our DFT code", "energy_above_hull_meV_per_atom": 55, "magnetic_order": "none"}, "notes_on_the_results": {"notes": ["Part of Sn 5p lies far down, among the s bands, which pull its lower mark down to −13.1 eV, and can pull its centre too, which comes out at −4.63 eV, so neither is given as a value.", "Part of Ge 4p lies far down, among the s bands, which pull its lower mark down to −12.1 eV, and can pull its centre too, which comes out at −4.32 eV, so neither is given as a value.", "The remaining notes are on the crystal's structure and ground state.", "Another structure of this formula, one from OQMD in space group Pm, lies 41 meV per atom below the crystal.", "In r²SCAN+rVV10, a gap as narrow as this crystal's is often half the real one, or less."]}, "run_times": {"this_property": ["Our DFT code, r²SCAN+rVV10 single point with density of states (16 atoms, 75 k-points, 500-point k-mesh for the density of states): 95 s on 16 vCPUs (AMD EPYC)."]}}